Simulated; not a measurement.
{"formula": "Sc3Pd2CuIn3", "space_group": "P-62m", "property": "optical response and colour of a metal", "method": {"name": "r²SCAN", "program": "dft", "known_error": "In our tests on 21 metals, its reflectance near 633 nm missed the measured one by 4 percentage points in the median, but by 19 to 28 in copper, TiN and AuAl₂, and in an earlier test by 38 in VN."}, "notes": ["The spectrum is that of independent particles, without local fields or spin–orbit coupling. The free electrons' damping isn't calculated, but taken as 0.1 eV. The transitions between bands are smeared by 0.1 eV, and their lifetimes, which would smooth peaks and dips, are left out.", "A reflectance is a flat surface's at normal incidence, and the colour is that of its mirror reflection in daylight. They and ε are means over polarisations. The film is free-standing and has that mean ε, and the sunlight is AM1.5G. The sphere is far smaller than the wavelength, and a value for a range is a mean over photon energy. The dip is the lowest clear local minimum from 390 to 750 nm, and its place is only rough.", "The lowest plasmon is taken as the first energy at which ε₁ rises through zero with an ε₂ under 2, or under 5 if that zero is sharp. The strongest peak of energy loss can lie far higher. Over 8 eV ε₁ often grazes zero, so the plasmon can be many eV wide, and another zero could have counted. Its energy hasn't been tested against measurement."], "structure": {"cell": {"a": 7.619, "c": 3.382}, "sites": [["Sc", "3f", 0.3988, 0, 0], ["Pd", "2d", "1/3", "2/3", 0.5], ["Cu", "1a", 0, 0, 0], ["In", "3g", 0.7324, 0, 0.5]], "relaxed_in": "r²SCAN", "starting_structure": "a calculated one from the Open Quantum Materials Database"}, "values": {"unscreened_plasma_energy_of_free_electrons_eV": 3.43, "least_unscreened_plasma_energy_over_polarisations_eV": 2.31, "polarisation_of_plasmon_and_onset": "along c", "lowest_plasmon_eV": 12.02, "interband_onset_eV": null, "reflectance_percent": {"450 nm": 44, "550 nm": 56, "633 nm": 60, "650 nm": 59}, "permittivity_at_633_nm": {"ε1": -3.5, "ε2": 24}, "dip_in_reflectance": {"wavelength_nm": 440, "reflectance_percent": 44}, "interband_ε2": {"0.5 eV": 19, "0.75 eV": 11, "1 eV": 39, "1.25 eV": 48, "1.5 eV": 33, "2 eV": 23, "3 eV": 14, "5 eV": 8.2}, "plasmonic_quality_−ε1/ε2_at_633_nm": 0.14, "colour_CIELAB": {"L*": 80, "a*": 0, "b*": 11, "C*": 11}, "sunlight_absorbed_by_an_opaque_piece_percent": 42, "daylight_through_a_10_nm_film_percent": 25, "width_of_hyperbolic_range_eV": 0.1, "absorption_of_a_small_sphere_in_water_um2_per_um3": {"400 to 700 nm": 17, "700 to 1350 nm": 3.7}, "mean_interband_ε2_from_800_to_2500_nm": 30}, "ground_state": {"method": "r²SCAN", "program": "dft", "energy_above_hull_meV_per_atom": 0, "magnetic_order": "none"}, "notes_on_the_results": {"notes": ["The free electrons' plasma energy is 3.43 eV (2.3 across c and 5.0 along c). The plasmon is given for light polarised along c, where the crystal conducts best. That polarisation's ε₁ first rises through zero at 0.80 eV, but with an ε₂ of 13 that is too damped to count as a plasmon. The lowest zero that is sharp, or has little loss, is the plasmon at 12.02 eV.", "Up to 8 eV, the mean ε₂ of the transitions between bands has a local peak of 48 at 1.2 eV. For light polarised along c, the ε₂ of the transitions between bands is already over 1 at 0.3 eV, the lowest energy that is looked at, so no onset is given. A clear window, in which it stays under 1 just above the plasmon, is looked for only where the plasmon lies under 5 eV.", "The absorption of a small sphere of it in water has no strong, clear peak between 0.5 and 5 eV, but rises to 66 μm² per μm³ by 5 eV. The sphere's plasmon needs ε₁ near −3.5 and a small ε₂.", "From 0.65 eV to 0.75 eV the crystal is hyperbolic: ε₁ is negative for one polarisation and positive for another, and in both larger in size than ε₂. The loss matters least at 0.72 eV, where ε is 24 + 15i across c and −19 + 11i along c. Its lower end is set by the positive ε₁, and just beyond it ε is 17 + 17i across c. Its upper end is set by the negative ε₁, and just beyond it ε is −9.5 + 11i along c."]}, "run_times": {"this_property": ["r²SCAN single point with independent-particle optics (9 atoms, 468 k-points, 75 empty bands, k·p interpolation between the k-points): 50 min on 4 vCPUs (AMD EPYC)."]}}